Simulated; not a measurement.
{"formula": "TlAuCl3", "space_group": "C2/m", "property": "band gap", "method": {"name": "HSE06, without phonons or spin–orbit coupling, but for the values that name the coupling", "program": "dft", "known_error": "In our tests on 150 semiconductors to which it gave 1 to 4 eV, HSE06 missed the measured gap by 0.3 eV on average, and was up to about 1 eV too narrow in ionic ones."}, "notes": ["The change that spin–orbit coupling makes to the gap is from HSE06 made self-consistent with it.", "In our tests on five halides of Tl or Pb, HSE06's gap with the coupling was 0.4 to 1.0 eV narrower than the measured one.", "Coordinates of k are in the reciprocal axes of the conventional cell."], "values": {"band_gap_eV": 1.74, "gap_type": "indirect", "valence_top_at": "zone-boundary point k = (1, 0, 0)", "conduction_bottom_at": "zone-boundary point k = (0.5, 0.5, 0)", "least_direct_gap_eV": 2.01, "least_direct_gap_at": "zone-boundary point k = (0.5, 0.5, 0)", "band_gap_with_spin_orbit_eV": 1.68, "least_direct_gap_with_spin_orbit_eV": 1.92}, "structure": {"cell": {"a": 11.693, "b": 6.636, "c": 7.014, "beta": 92.12}, "sites": [["Tl", "4i", 0.3484, 0, 0.2749], ["Au", "2a", 0, 0, 0], ["Au", "2c", 0, 0, 0.5], ["Cl", "4i", 0.1831, 0, 0.6248], ["Cl", "8j", 0.1196, 0.2455, 0.1259]], "relaxed_in": "r²SCAN+rVV10", "starting_structure": "a calculated one from the Alexandria database"}, "ground_state": {"method": "r²SCAN+rVV10", "program": "dft", "energy_above_hull_meV_per_atom": 25, "band_gap_eV": 0.93, "band_gap_with_spin_orbit_eV": 0.83, "magnetic_order": "none"}, "notes_on_the_results": {"notes": ["The remaining notes are on the crystal's structure and ground state.", "The crystal's relaxation began in space group P-1 with 10 atoms in the primitive cell, and ended within 0.03 Å of the higher symmetry of space group C2/m.", "Another structure of this formula, one built by analogy with a form of KAuCl₃, in space group P2_1/c, lies 18 meV per atom below the crystal."]}, "run_times": {"this_property": ["HSE06 single point with band energies, 2 runs (10 atoms): 19 s (3×3×3 k-mesh, bands at 2 k-points) and 27 s (60 k-points, bands at 8 k-points) on 16 vCPUs (Intel Xeon).", "HSE06+SOC single point with band energies (10 atoms, 3×3×3 k-mesh, bands at 2 k-points): 69 s on 16 vCPUs (AMD EPYC).", "Together these used 31 vCPU-minutes."]}}